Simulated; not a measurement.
{"property": "binding energies and charge levels of a defect pair", "host": "β-Ga₂O₃", "formula": "Ga2O3", "space_group": "C2/m", "defect": "C on a site of O next to Ge on a site of Ga", "symbol": "C_O–Ge_Ga", "method": "The defects' values and the gaps are calculated by DFT, and not measured. The main ones are the hybrid HSE06's, with PBE0's and r²SCAN's beside them where those were obtained. The program is the DFT code, a plane-wave PAW code, at 420 eV, with one mean-value k-point in each supercell. In every functional the cell is held at r²SCAN's lattice, and the host's sites and the distances between them are r²SCAN's. At each charge r²SCAN relaxed many starts in the small cell (sites, bonds made or broken, spins and random moves), and the best of those in the main cell. HSE06 then relaxed the best few at the charges that might be stable, with further starts where a carrier might settle on one atom. PBE0, whose gap is wider, relaxed HSE06's lowest states again. Charged cells have Kumagai and Oba's correction (Phys. Rev. B 89, 195205), by our own code, with the static permittivity. Band edges are the perfect crystal's in the same functional, a hybrid's from a coarse mesh plus r²SCAN's change to a fine one, and they aren't shifted to the measured gap. As a check of the size, r²SCAN's lowest structures were relaxed again in the large cell. There is no spin–orbit coupling, dispersion term or vibrational energy. Each run's spin is collinear and fixed. Open shells with no net spin were tried only on dangling bonds in a covalent crystal, or where some moments had turned over by themselves. Holes on separate anions were mostly tried only with parallel spins, so their net spin is undecided.", "known_error": "Against 60 measured levels of pairs, most of them in Si and none a deep one in an oxide, this method's HSE06 missed by 0.09 eV on average and by at most 0.42, so close levels or spins may be in the wrong order, and 14 of the 60 came out metastable or at or beyond a band's edge. Against 18 measured binding energies HSE06 missed by 0.21 eV on average and by at most 0.74, nearly always binding too strongly. Other functionals' values weren't checked against measurements. Levels in wide-gap oxides and nitrides are probably less sure, since they move with the share of exact exchange. The large cell moved about 95% of r²SCAN's levels and bindings by 0.09 eV or less, though it tends to move a layered host's further. Searching 61 defects again, with three times the random moves, found a lower state in HSE06 for 5 of them, by 0.2 to 0.5 eV, and at 7 of 183 stable charges.", "definitions": "The two parts are nearest neighbours of their kinds of site, and an interstitial lies beside its partner or on an atom beside it. A binding energy is the separate parts' energy less the pair's, so it's positive where they attract. At a fixed charge the parts share it in the cheapest way that their counted states allow, which may leave a hole (h⁺) or an electron (e⁻) to the crystal. At a given Fermi level each has its own stable charge, and electrons come and go at that level. A neutral defect is the lowest of its neutral state and its charged ones with their carriers given to the crystal, at the band's edge or self-trapped. Each charge has the lowest sites, shape and spin that were found for it, so a level may join states on unlike sites. Levels are thermodynamic. Stable charges, structures and unlabelled values are HSE06's. A level at or just beyond an edge is of a localised state, and may lie inside the real gap, above all where HSE06's is too narrow. Another functional's values are for the same charges, from its own valence band, and may lie outside its own gap. They're left out where no such state was obtained in it, or its lowest isn't counted. A state isn't counted if a carrier has over 30% of its weight spread on the far half of the atoms, so shallow, hydrogen-like levels are missing, and such a donor or acceptor shows as charged across the gap. Nor is one in which the host breaks down at an extreme charge, by joining its anions with more holes than the parts bring or by further atoms leaving their sites, though most that have a milder charge's shape do count, as do most pairs with v_O at +2. Such states weren't searched in full. A state's energy is its cell's less the perfect cell's, with its electrons exchanged at the valence band's top and no reservoir for its atoms. Its nearest atoms are in Å from its middle. An atom's moment is the spin in its share of the cell, which can be a neighbour's dangling bond's. A small v is a vacancy.", "notes_with_values_in_HSE06_unless_they_name_another_method": ["Some of these results are doubtful; see the notes after them."], "band_gap_eV": {"HSE06": 4.18, "PBE0": 4.9, "r2SCAN": 3.03}, "binding_energies": {"at_fixed_charge": [{"reaction": "C_O(+5) + Ge_Ga(+1) + h⁺ → C_O–Ge_Ga(+7)", "doubt": "Undecided, since in HSE06 it would move by -1.6 eV with the rearranged states that aren't counted.", "binding_eV": {"HSE06": -0.59}}, {"reaction": "C_O(+4) + Ge_Ga(+1) → C_O–Ge_Ga(+5)", "doubt": "Undecided, since in HSE06 it would move by +0.6 eV with the rearranged states that aren't counted.", "binding_eV": {"HSE06": -1.62, "PBE0": -1.61, "r2SCAN": -1.6}}, {"reaction": "C_O(0) + Ge_Ga(+1) → C_O–Ge_Ga(+1)", "binding_eV": {"HSE06": 0.52, "PBE0": 0.52, "r2SCAN": 0.52, "r2SCAN_in_the_large_cell": 0.54}}, {"reaction": "C_O(-1) + Ge_Ga(+1) → C_O–Ge_Ga(0)", "binding_eV": {"HSE06": 1.15, "PBE0": 1.15, "r2SCAN": 1.15, "r2SCAN_in_the_large_cell": 1.16}}, {"reaction": "C_O(-2) + Ge_Ga(+1) → C_O–Ge_Ga(-1)", "binding_eV": {"HSE06": 1.7, "PBE0": 1.7, "r2SCAN": 1.71, "r2SCAN_in_the_large_cell": 1.7}}], "by_fermi_level_in_HSE06": [{"fermi_level": "the host's own trapped hole's", "reaction": "C_O(+5) + Ge_Ga(+1) → C_O–Ge_Ga(+7) + e⁻", "doubt": "Undecided, since in HSE06 it would move by -1.6 eV with the rearranged states that aren't counted.", "binding_eV": {"HSE06": -0.59}}, {"fermi_level": "mid-gap", "reaction": "C_O(+4) + Ge_Ga(+1) + 4 e⁻ → C_O–Ge_Ga(+1)", "binding_eV": {"HSE06": -0.3}}, {"fermi_level": "the conduction band's bottom", "reaction": "C_O(-2) + Ge_Ga(+1) → C_O–Ge_Ga(-1)", "binding_eV": {"HSE06": 1.7}}], "between_neutral_defects_in_HSE06": {"binding_eV": {"HSE06": 1.64}, "with_their_carriers_in_the_crystal": ["Ge_Ga(+1)"]}, "further_apart_in_r2SCAN": {"charge": -1, "about": "Some pairings beyond nearest neighbours, on the nearest pair's kinds of site, each relaxed once at its spin, with no search. A negative energy means that it's bound more strongly.", "pairings": [{"sites_apart_Å": 3.4, "energy_above_the_nearest_pair_eV": {"r2SCAN": 0.88}}, {"sites_apart_Å": 3.57, "energy_above_the_nearest_pair_eV": {"r2SCAN": 0.98}}, {"sites_apart_Å": 4.23, "energy_above_the_nearest_pair_eV": {"r2SCAN": 0.89}}, {"sites_apart_Å": 4.34, "energy_above_the_nearest_pair_eV": {"r2SCAN": 0.85}}, {"sites_apart_Å": 4.41, "energy_above_the_nearest_pair_eV": {"r2SCAN": 1.03}}, {"sites_apart_Å": 4.41, "energy_above_the_nearest_pair_eV": {"r2SCAN": 1.06}}]}}, "stable_charges_in_HSE06": [7, 5, 1, 0, -1], "charge_transition_levels": [{"transition": "(+7/+5)", "above_valence_band_eV": {"HSE06": 0.9, "PBE0": 1.27, "r2SCAN": -0.11}, "below_conduction_band_in_HSE06_eV": 3.29}, {"transition": "(+5/+1)", "above_valence_band_eV": {"HSE06": 1.76, "PBE0": 2.15, "r2SCAN": 0.81}, "below_conduction_band_in_HSE06_eV": 2.42}, {"transition": "(+1/0)", "above_valence_band_eV": {"HSE06": 3.07, "PBE0": 3.45, "r2SCAN": 1.98, "r2SCAN_in_the_large_cell": 2.02}, "below_conduction_band_in_HSE06_eV": 1.12}, {"transition": "(0/-1)", "above_valence_band_eV": {"HSE06": 3.41, "PBE0": 3.81, "r2SCAN": 2.68, "r2SCAN_in_the_large_cell": 2.69}, "below_conduction_band_in_HSE06_eV": 0.78}], "levels_of_metastable_charges_between": [{"transition": "(+7/+6)", "above_valence_band_eV": {"HSE06": 1.26, "r2SCAN": 0.15}, "below_conduction_band_in_HSE06_eV": 2.92}, {"transition": "(+6/+5)", "above_valence_band_eV": {"HSE06": 0.53, "r2SCAN": -0.36}, "below_conduction_band_in_HSE06_eV": 3.66}, {"transition": "(+5/+4)", "above_valence_band_eV": {"HSE06": 2.06, "r2SCAN": 1.0}, "below_conduction_band_in_HSE06_eV": 2.13}, {"transition": "(+4/+3)", "above_valence_band_eV": {"HSE06": 1.46, "r2SCAN": 0.57}, "below_conduction_band_in_HSE06_eV": 2.72}, {"transition": "(+3/+2)", "above_valence_band_eV": {"HSE06": 2.22, "r2SCAN": 1.14}, "below_conduction_band_in_HSE06_eV": 1.96}, {"transition": "(+2/+1)", "above_valence_band_eV": {"HSE06": 1.31, "r2SCAN": 0.53}, "below_conduction_band_in_HSE06_eV": 2.87}], "parts_alone": {"C_O": {"stable_charges_in_HSE06": [5, 4, 0, -1, -2], "charge_transition_levels": [{"transition": "(+5/+4)", "above_valence_band_eV": {"HSE06": 0.52, "PBE0": 0.91, "r2SCAN": -0.32, "r2SCAN_in_the_large_cell": -0.35}, "below_conduction_band_in_HSE06_eV": 3.66}, {"transition": "(+4/0)", "above_valence_band_eV": {"HSE06": 2.3, "PBE0": 2.68, "r2SCAN": 1.34, "r2SCAN_in_the_large_cell": 1.34}, "below_conduction_band_in_HSE06_eV": 1.89}, {"transition": "(0/-1)", "above_valence_band_eV": {"HSE06": 3.69, "PBE0": 4.07, "r2SCAN": 2.6, "r2SCAN_in_the_large_cell": 2.63}, "below_conduction_band_in_HSE06_eV": 0.49}, {"transition": "(-1/-2)", "above_valence_band_eV": {"HSE06": 3.96, "PBE0": 4.36, "r2SCAN": 3.24, "r2SCAN_in_the_large_cell": 3.24}, "below_conduction_band_in_HSE06_eV": 0.22}], "levels_of_metastable_charges_between": [{"transition": "(+4/+3)", "above_valence_band_eV": {"HSE06": 2.46, "PBE0": 2.84, "r2SCAN": 1.39, "r2SCAN_in_the_large_cell": 1.42}, "below_conduction_band_in_HSE06_eV": 1.73}, {"transition": "(+3/+2)", "above_valence_band_eV": {"HSE06": 2.19, "PBE0": 2.58, "r2SCAN": 1.23, "r2SCAN_in_the_large_cell": 1.21}, "below_conduction_band_in_HSE06_eV": 1.99}, {"transition": "(+2/+1)", "above_valence_band_eV": {"HSE06": 2.64, "PBE0": 3.03, "r2SCAN": 1.64, "r2SCAN_in_the_large_cell": 1.64}, "below_conduction_band_in_HSE06_eV": 1.54}, {"transition": "(+1/0)", "above_valence_band_eV": {"HSE06": 1.9, "PBE0": 2.29, "r2SCAN": 1.11, "r2SCAN_in_the_large_cell": 1.1}, "below_conduction_band_in_HSE06_eV": 2.28}]}, "Ge_Ga": {"stable_charges_in_HSE06": [1], "charge_transition_levels": []}}, "states": [{"method": "HSE06", "charge": 7, "stable_for_fermi_levels_eV": [0.0, 0.9], "net_spin_μB": 0, "structure": "One O lies between the sites, with 1 C at 1.31 Å, 2 Ga at 1.95 to 1.96 Å and 2 O at 2.16 to 2.18 Å. One C lies between the sites, with 3 O at 1.26 to 1.31 Å. One Ge lies between the sites, with 4 O at 1.72 to 1.83 Å. A 3-fold site of O is empty, 1.41 Å from the O, 1.84 Å from the C and 4.82 Å from the Ge. A 6-fold site of Ga is empty, 2.43 Å from the O, 1.81 Å from the C and 1.29 Å from the Ge. A 4-fold site of O is empty, 1.21 Å from the O, 1.97 Å from the C and 3.08 Å from the Ge. Of the host's other atoms, these have drawn together: Ga–Ga from 3.61 to 2.80 Å, Ga–Ga from 3.62 to 2.79 Å and Ga–O from 3.30 to 2.06 Å. Of the host's other atoms, these have drawn apart: O–Ga from 2.08 to 2.82 Å and O–Ga from 2.08 to 2.70 Å.", "energy_eV": {"HSE06": -203.443}, "of_which_Kumagai_Oba_correction_eV": 6.614, "nearest_atoms": ["O -0.81 0.02 -0.78", "C 0.50 0.01 -0.72", "Ge 1.32 0.00 2.23", "O 1.05 1.13 -0.65", "O 1.01 -1.14 -0.72", "O 2.80 -0.02 1.34", "O 0.48 -1.53 2.27", "O 0.50 1.53 2.30", "O 1.66 0.00 4.03", "Ga -1.36 1.88 -1.00", "Ga -1.29 -1.87 -1.01", "Ga 0.75 -1.71 4.20", "Ga 0.78 1.70 4.23", "Ga -1.46 -0.01 -4.82", "Ga -3.28 0.01 2.19"]}, {"method": "HSE06", "charge": 6, "stable_for_fermi_levels_eV": null, "net_spin_μB": 1, "structure": "One O lies between the sites, with 1 C at 1.29 Å, 1 Ga at 1.91 Å and 2 O at 2.19 to 2.21 Å. One C lies between the sites, with 3 O at 1.26 to 1.29 Å. One Ge lies between the sites, with 3 O at 1.76 to 1.90 Å. A 4-fold site of Ga is empty, 2.19 Å from the O, 2.07 Å from the C and 1.16 Å from the Ge. A 3-fold site of O is empty, 1.37 Å from the O, 2.17 Å from the C and 4.12 Å from the Ge. A 4-fold site of O is empty, 1.59 Å from the O, 2.27 Å from the C and 2.01 Å from the Ge. Of the host's other atoms, these have drawn together: Ga–Ga from 3.61 to 2.86 Å. Of the host's other atoms, these have drawn apart: Ga–O from 1.94 to 2.70 Å, Ga–O from 1.94 to 2.55 Å and O–Ga from 2.01 to 2.66 Å. Its largest moments, in μB, are 0.47 on Ge, 0.12 on O and 0.10 on O.", "energy_eV": {"HSE06": -202.179}, "of_which_Kumagai_Oba_correction_eV": 4.914}, {"method": "HSE06", "charge": 5, "stable_for_fermi_levels_eV": [0.9, 1.76], "net_spin_μB": 0, "structure": "One C lies between the sites, with 3 O at 1.26 to 1.31 Å. One Ge lies 0.74 Å from a 4-fold site of Ga, with 2 O at 1.79 Å. A 4-fold site of O is empty, 2.45 Å from the C and 1.48 Å from the Ge. Those two atoms are 2.69 Å apart. Of the host's other atoms, these have drawn apart: Ga–O from 1.94 to 2.81 Å and Ga–O from 1.94 to 2.66 Å.", "energy_eV": {"HSE06": -201.651}, "of_which_Kumagai_Oba_correction_eV": 3.626, "nearest_atoms": ["C -0.86 0.09 -1.39", "Ge 1.12 -0.04 0.42", "O 0.26 0.00 -1.95", "O -1.47 1.20 -1.20", "O -1.52 -0.98 -1.00", "O 2.08 -1.46 -0.08", "O 2.10 1.38 -0.07", "Ga -0.40 1.58 2.49", "Ga -0.40 -1.70 2.52", "Ga -2.58 -0.11 0.62", "O -0.72 -0.05 3.44", "O -2.29 1.43 1.63", "Ga -2.37 1.52 -3.00", "O -2.30 -1.58 1.71", "Ga -2.37 -1.55 -2.92", "O 1.51 1.44 2.66", "O 1.51 -1.54 2.64"]}, {"method": "HSE06", "charge": 4, "stable_for_fermi_levels_eV": null, "net_spin_μB": 1, "structure": "One C lies between the sites, with 2 O at 1.34 Å, 1 Ge at 2.10 Å and 1 Ga at 2.16 Å. One Ge lies on a 4-fold site of Ga, with 3 O at 1.75 to 1.76 Å and 1 C at 2.10 Å. A 4-fold site of O is empty, 1.72 Å from the C and 1.94 Å from the Ge. Those two atoms are 2.10 Å apart. Of the host's other atoms, these have drawn apart: Ga–O from 1.94 to 2.61 Å, Ga–O from 1.94 to 2.61 Å, Ga–O from 1.94 to 2.61 Å and Ga–O from 1.94 to 2.63 Å. Its largest moments, in μB, are 0.33 on C, 0.17 on O, 0.16 on O and 0.10 on Ga.", "energy_eV": {"HSE06": -199.595}, "of_which_Kumagai_Oba_correction_eV": 2.263}, {"method": "HSE06", "charge": 3, "stable_for_fermi_levels_eV": null, "net_spin_μB": 0, "structure": "One C lies between the sites, with 2 O at 1.42 to 1.43 Å, 1 Ga at 1.93 Å and 1 Ge at 2.04 Å. One Ge lies on a 4-fold site of Ga, with 3 O at 1.76 to 1.78 Å and 1 C at 2.04 Å. A 4-fold site of O is empty, 1.63 Å from the C and 1.91 Å from the Ge. Those two atoms are 2.04 Å apart. Of the host's other atoms, these have drawn apart: Ga–O from 1.94 to 2.54 Å, Ga–O from 1.94 to 2.54 Å and Ga–O from 1.94 to 2.53 Å.", "energy_eV": {"HSE06": -198.134}, "of_which_Kumagai_Oba_correction_eV": 1.278}, {"method": "HSE06", "charge": 2, "stable_for_fermi_levels_eV": null, "net_spin_μB": 1, "structure": "One C lies 0.73 Å from a 3-fold site of O, with 1 O at 1.42 Å, 1 Ge at 1.94 Å and 2 Ga at 2.00 to 2.30 Å. One Ge lies on a 4-fold site of Ga, with 3 O at 1.76 to 1.80 Å and 1 C at 1.94 Å. Those two atoms are 1.94 Å apart. Its largest moments, in μB, are 0.60 on C.", "energy_eV": {"HSE06": -195.91}, "of_which_Kumagai_Oba_correction_eV": 0.637}, {"method": "HSE06", "charge": 1, "stable_for_fermi_levels_eV": [1.77, 3.07], "net_spin_μB": 0, "structure": "One C lies 0.61 Å from a 3-fold site of O, with 1 O at 1.55 Å, 1 Ge at 1.91 Å and 2 Ga at 1.97 to 2.01 Å. One Ge lies on a 4-fold site of Ga, with 3 O at 1.78 to 1.81 Å and 1 C at 1.91 Å. Those two atoms are 1.91 Å apart.", "energy_eV": {"HSE06": -194.601}, "of_which_Kumagai_Oba_correction_eV": 0.175, "nearest_atoms": ["C 0.45 0.75 0.39", "Ge -0.45 -0.75 -0.39", "O 0.11 0.74 1.90", "O -0.88 -0.74 -2.12", "O 0.45 -2.27 -0.22", "O -1.86 -0.82 0.74", "Ga -0.46 2.28 -0.43", "Ga 2.43 0.77 0.11"], "next_state_found": {"method": "HSE06", "higher_by_eV": {"HSE06": 0.1}, "net_spin_μB": 0, "structure": "One C lies 0.62 Å from a 3-fold site of O, with 1 O at 1.54 Å, 1 Ge at 1.95 Å and 2 Ga at 1.96 Å. One Ge lies on a 6-fold site of Ga, with 5 O at 1.88 to 2.13 Å and 1 C at 1.95 Å. Those two atoms are 1.95 Å apart."}}, {"method": "HSE06", "charge": 0, "stable_for_fermi_levels_eV": [3.07, 3.41], "net_spin_μB": 1, "structure": "One C lies on a 3-fold site of O, with 1 Ge at 1.83 Å and 2 Ga at 1.89 to 1.93 Å. One Ge lies on a 4-fold site of Ga, with 3 O at 1.79 to 1.82 Å and 1 C at 1.83 Å. Those two atoms are 1.83 Å apart. Its largest moments, in μB, are 0.80 on C.", "energy_eV": {"HSE06": -191.535}, "of_which_Kumagai_Oba_correction_eV": 0, "nearest_atoms": ["C 0.50 0.75 0.16", "Ge -0.50 -0.75 -0.16", "O 0.41 -2.27 0.09", "O -1.02 -0.79 -1.87", "O -1.85 -0.81 1.05", "Ga -0.53 2.31 -0.16", "Ga 2.42 0.77 0.41"], "next_state_found": {"method": "HSE06", "higher_by_eV": {"HSE06": 0.27}, "net_spin_μB": 1, "structure": "One C lies on a 3-fold site of O, with 1 Ge at 1.87 Å and 2 Ga at 1.89 Å. One Ge lies on a 6-fold site of Ga, with 1 C at 1.87 Å and 5 O at 1.89 to 2.12 Å. Those two atoms are 1.87 Å apart. Its largest moments, in μB, are 0.81 on C."}}, {"method": "HSE06", "charge": -1, "stable_for_fermi_levels_eV": [3.41, 4.18], "net_spin_μB": 0, "structure": "One C lies on a 4-fold site of O, with 1 Ge at 1.82 Å and 3 Ga at 1.95 to 1.99 Å. One Ge lies on a 4-fold site of Ga, with 3 O at 1.81 to 1.82 Å and 1 C at 1.82 Å. Those two atoms are 1.82 Å apart.", "energy_eV": {"HSE06": -188.126}, "of_which_Kumagai_Oba_correction_eV": 0.127, "nearest_atoms": ["C -0.66 0.00 0.63", "Ge 0.66 0.00 -0.63", "O 0.33 0.00 -2.40", "O 1.71 -1.47 -0.47", "O 1.71 1.48 -0.47", "Ga -2.45 0.00 -0.14", "Ga -0.80 1.45 1.97", "Ga -0.80 -1.46 1.97", "O -1.23 0.00 3.27"], "next_state_found": {"method": "HSE06", "higher_by_eV": {"HSE06": 0.13}, "net_spin_μB": 0, "structure": "One C lies on a 4-fold site of O, with 3 Ga at 1.90 to 1.98 Å and 1 Ge at 1.91 Å. One Ge lies on a 6-fold site of Ga, with 5 O at 1.90 to 2.18 Å and 1 C at 1.91 Å. Those two atoms are 1.91 Å apart."}}], "search": {"charges_tried": [-3, -2, -1, 0, 1, 2, 3, 4, 5, 6, 7, 8], "r2SCAN_relaxations_in_the_small_cell": 657, "r2SCAN_relaxations_in_the_main_cell": 70, "HSE06_relaxations": 35}, "host_crystal": {"lattice": "relaxed in r²SCAN", "primitive_cell_Å": ["0.0000 3.0389 0.0000", "-1.3883 0.0000 5.6397", "6.1273 -1.5195 0.0024"], "atoms_Å": ["Ga 0.7000 0.0000 1.6630", "Ga 4.0390 1.5195 3.9792", "Ga 3.9246 0.0000 1.0480", "Ga 0.8144 1.5195 4.5941", "O 1.1667 0.0000 3.4363", "O 3.5723 1.5195 2.2059", "O 2.0360 0.0000 0.3591", "O 2.7030 1.5195 5.2830", "O 5.0319 0.0000 4.2674", "O -0.2929 1.5195 1.3748"], "static_permittivity_in_r2SCAN_xx_yy_zz": [10.2, 10.4, 12.2], "supercells": {"small": {"atoms": 80, "nearest_image_Å": 9.5}, "main": {"atoms": 170, "nearest_image_Å": 12.6, "matrix": [[-2, -2, -1], [-4, 1, 0], [1, -1, -2]], "k_point": [0.23, -0.188, -0.083]}, "large": {"atoms": 340, "nearest_image_Å": 16.3}}}, "notes_on_the_results": {"notes_with_values_in_HSE06_unless_they_name_another_method": ["C_O–Ge_Ga(+7) has more of the host's atoms off their sites than at -1, so its further carriers may be held by the rearranged host as much as by the defect.", "C_O–Ge_Ga(+7) has a charge correction of 6.6 eV, so its energy is less sure.", "C_O–Ge_Ga(+7) fits a point charge poorly, so its correction may be off by 0.4 eV, by a rough estimate.", "C_O–Ge_Ga(+5) has a charge correction of 3.6 eV, so its energy is less sure.", "C_O–Ge_Ga(+5) fits a point charge poorly, so its correction may be off by 0.2 eV, by a rough estimate.", "C_O–Ge_Ga(+5) has a state in which atoms of the host have joined or left their sites, which isn't counted, whether the host or a guest holds the further holes. It would lie under the less positive charges for a Fermi level below 1.91 eV. The state that is given lies 0.58 eV above it.", "C_O–Ge_Ga(+6) has a state in which atoms of the host have joined or left their sites, which isn't counted, whether the host or a guest holds the further holes. It would lie under the less positive charges for a Fermi level below 0.95 eV.", "C_O–Ge_Ga(+7) has a state in which atoms of the host have joined or left their sites, which isn't counted, whether the host or a guest holds the further holes. It would lie under the less positive charges for a Fermi level below 1.31 eV. The state that is given lies 0.84 eV above it.", "C_O(+5) has a charge correction of 3.4 eV, so its energy is less sure.", "C_O(+5) fits a point charge poorly, so its correction may be off by 0.2 eV, by a rough estimate.", "C_O(+6) has a state in which atoms of the host have joined or left their sites, which isn't counted, whether the host or a guest holds the further holes. It would lie under the less positive charges for a Fermi level below 1.61 eV.", "In HSE06 the host traps a hole by itself, 0.24 eV from the band's edge, so a further one that a defect holds no more than 0.05 eV deeper isn't counted."]}, "run_times": ["search of many r²SCAN relaxations, four at a time, in the small cell, 16 runs (80 atoms): 646 to 1,583 s each on 16 vCPUs (AMD EPYC).", "r²SCAN relaxation, in the main cell, 77 runs: 52 to 458 s each on 8 vCPUs (AMD EPYC, Intel Xeon).", "HSE06 band edges, in the primitive cell (10 atoms): 16 s on 32 vCPUs (AMD EPYC).", "r²SCAN band edges, in the primitive cell, 2 runs (10 atoms): 4 to 44 s each on 32 vCPUs (AMD EPYC).", "HSE06 relaxation, in the main cell, 36 runs: 6 to 24 s each on one H100.", "r²SCAN relaxation, in the large cell: 58 s on 32 vCPUs (AMD EPYC).", "r²SCAN relaxation, in the large cell, 5 runs: 6 to 9 s each on one H100.", "PBE0 relaxation, in the main cell, 6 runs: 6 to 9 s each on one H100.", "PBE0 band edges, in the primitive cell (10 atoms): 13 s on 32 vCPUs (AMD EPYC)."]}